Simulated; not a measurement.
{"material": "amorphous Zr₅₃Sr₄₇ oxynitride with 17% N", "nominal_atomic_percent": {"N": 9.95, "O": 48.56, "Sr": 19.5, "Zr": 21.99}, "how_its_cells_were_made": "The learned potential PET-MAD-S 1.6 cooled 6 melts of about 100 atoms (starting temperature 4100 to 4500 K) at 90 to 99 K/ps, with its pressure corrected to DFT's, to 45% of their starting temperature, and then to 300 K in a few ps. VASP, in r²SCAN+rVV10 without spin, then relaxed each glass's atoms and volume at 0 K. Springs kept the hot anions from pairing. So fast a quench leaves more disorder than a real glass has, and the composition may really crystallise or unmix.", "cells": 6, "density": {"method": "The volume that VASP's r²SCAN+rVV10 gave after the learned potential's quench.", "known_error": "It was 4% from the measured density (root mean square) in 45 oxide glasses and dense films.", "g_per_cm3": 4.79}, "thermal_conductivity": {"method": "Calculated by the harmonic theory of Allen and Feldman, in r²SCAN+rVV10 without spin, by our plane-wave PAW DFT code. That relaxed each cell's atoms again at its volume, to 0.003 eV/Å, and found its force constants by perturbation theory, at 500 eV and Γ. They were interpolated to 4×4×4 wavevectors, with the long-ranged forces of the Born charges. A mode's diffusivity sums its couplings to the others by the heat flux, and we gave that sum's delta function a Gaussian's standard deviation of 0.9 to 0.96 meV, which is four spacings of the lower half of the modes. The modes have Bose–Einstein statistics, and the structure is frozen at every temperature. Anharmonicity, the long free paths of sound waves, any electrons' heat and a film's interfaces are left out.", "known_error": "It usually reads low, and it failed its check on films. For about 55 bulk oxide glasses at room temperature, it gave a median 0.8 of the measured value, and 0.65 to 1.1 for eight in ten. About a quarter of those were measured as diffusivities, which we multiplied by our own heat capacities. For 19 oxide and nitride films the median was 0.8 too, but that range was 0.5 to 1.6, and it predicted the changes between one laboratory's films no better than assuming none. In–Zn and In–Ga–Zn oxides read 0.45 to 0.75, and no oxide of Hf or Zr could be checked. Other temperatures are nearly unchecked, and the cold values can be much lower still, as Si₃N₄'s was at 100 K.", "numerical_tests": "In tests on three to fourteen oxide cells each, other k-points, a higher cutoff or HSE06 moved the value at 300 K by under 2%. Twice the atoms moved Al₂O₃'s by 2%, and SiO₂'s by −1 ± 8%. VASP's force constants, with our own sum, agreed within 3% in two cells.", "cautions": ["Some of these results are doubtful; see the notes after them."], "at_300_k_w_per_m_k": 0.734, "its_standard_error_over_the_cells": 0.007, "by_cell_at_300_k_w_per_m_k": {"1": 0.73, "2": 0.745, "3": 0.704, "4": 0.735, "5": 0.754, "6": 0.739}, "thermal_diffusivity_at_300_k_mm2_per_s": 0.354, "by_temperature_w_per_m_k": {"100 K": 0.423, "150 K": 0.551, "200 K": 0.637, "250 K": 0.695, "300 K": 0.734, "400 K": 0.782, "500 K": 0.807, "600 K": 0.822}, "notes_on_the_results": {"cautions": ["In cells 1, 2 and 3, some interpolated modes away from Γ are imaginary, and are left out."]}}, "minimum_thermal_conductivity": {"method": "Cahill and Pohl's formula, for comparison, with the speeds of sound from Voigt's averages of VASP's r²SCAN+rVV10 elastic constants. For those a learned potential proposed how the ions follow a strain.", "known_error": "For about 75 oxides and nitrides, the value at 300 K was a median 1.0 times the measured one, and 0.7 to 1.6 for eight in ten. Such cells' Young's moduli average about a fifth under the measured ones, so the speeds are probably a tenth low.", "longitudinal_and_transverse_speeds_km_per_s": [4.83, 2.5], "at_300_k_w_per_m_k": 0.79, "at_high_temperature_w_per_m_k": 0.86}, "thermodynamics": {"method": "Our harmonic sums over the same r²SCAN+rVV10 modes of our DFT code, at constant volume.", "known_error": "They weren't checked against measurements. They leave out anharmonicity, expansion, the glass transition and the configurational entropy.", "heat_capacity_j_per_g_k": {"100 K": 0.201, "150 K": 0.291, "200 K": 0.356, "250 K": 0.401, "300 K": 0.433, "400 K": 0.472, "500 K": 0.493, "600 K": 0.506}, "vibrational_entropy_at_300_k_j_per_k_and_mole_of_atoms": 23.0, "zero_point_energy_mev_per_atom": 58.7}, "vibrations": {"method": "Our sums over the same harmonic r²SCAN+rVV10 modes and Allen–Feldman diffusivities of our DFT code, with the cells pooled. A participation ratio is 1 where all atoms share a mode's energy equally.", "known_error": "They weren't checked against measurements. In four cells of various glasses, VASP's wavenumbers agreed within about 5 cm⁻¹ (root mean square). So small a cell describes the lowest band poorly, and overstates a localised mode's participation ratio.", "columns": ["per cent of the modes", "their mean diffusivity in mm²/s", "per cent of the conductivity at 300 K", "their mean participation ratio at Γ", "per cent of the infrared intensity at Γ, by the Born charges of every cell"], "by_wavenumber_per_cm": {"0 to 50": [2.4, 0.887, 7.5, 0.18, 0.2], "50 to 100": [9.4, 0.547, 17.8, 0.28, 1.0], "100 to 150": [12.1, 0.458, 18.9, 0.31, 2.1], "150 to 200": [10.7, 0.389, 13.8, 0.38, 4.0], "200 to 250": [9.3, 0.281, 8.4, 0.39, 5.4], "250 to 300": [8.9, 0.234, 6.4, 0.37, 8.0], "300 to 350": [7.9, 0.241, 5.5, 0.33, 15.0], "350 to 400": [7.5, 0.274, 5.6, 0.3, 14.6], "400 to 450": [6.7, 0.269, 4.6, 0.28, 12.7], "450 to 500": [6.2, 0.25, 3.6, 0.26, 10.6], "500 to 550": [5.4, 0.276, 3.2, 0.25, 10.3], "550 to 600": [4.1, 0.273, 2.1, 0.23, 8.0], "600 to 650": [2.5, 0.263, 1.1, 0.19, 3.2], "650 to 700": [2.8, 0.211, 0.9, 0.16, 1.7], "700 to 750": [2.4, 0.145, 0.5, 0.12, 1.5], "750 to 800": [1.3, 0.08, 0.1, 0.05, 1.2], "800 to 850": [0.3, 0.031, 0.0, 0.03, 0.4], "850 to 900": [0.1, 0.035, 0.0, 0.02, 0.1]}}, "dielectric_response": {"method": "Perturbation theory in r²SCAN+rVV10 by our DFT code, on a shifted 2×2×2 mesh, with the ions' part from the harmonic modes at Γ. One soft mode can dominate that part in a cell, so these are medians over every cell.", "known_error": "These weren't themselves checked against measurements. In 356 oxide cells both constants were a median 2% above those of a method in VASP, whose static constant erred by about 25% against measured oxides. That one was 1.6 to 1.8 times too high for five of nine films with much La or Zr, and only 0.4 to 0.6 of the four highest measured constants, those of Nb₂O₅, SrTa₂O₆, LaLuO₃ and a bismuth borate.", "electronic_dielectric_constant": 4.14, "static_dielectric_constant": 17.3, "mean_born_charges_e": {"N": -2.98, "O": -2.43, "Sr": 2.52, "Zr": 4.48}}, "run_times": ["r²SCAN+rVV10 relaxation, perturbation theory with a field and Allen–Feldman sums in our DFT code, 6 runs (99 to 101 atoms): 567 to 868 s each on 16 vCPUs (AMD EPYC)."]}